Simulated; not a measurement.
{"formula": "C19H13NO", "space_group": "P-1", "property": "relaxed structure and formation energy", "method": {"name": "r²SCAN+rVV10", "program": "dft", "known_error": "On molecular and organic crystals with hydrogen in our tests, none with a Hubbard U, it put 14 formation energies 0.1 eV per atom below their measured enthalpies, and made volumes 5% too small, on average. Its competing phases and elements may have used any of our builds. Put on one zero, their energies agreed within 0.13 meV per atom in nine of ten, but about one magnetic run in fifty ended in another state."}, "notes": ["The hull is built from a list of measured and predicted phases of these elements, in the same method. Most of those were relaxed by a learned potential and then loosely by DFT, which in a few left the potential's cell as it was.", "The formation energy leaves out zero-point energy, which matters with so much hydrogen.", "The cohesive energy is relative to free atoms, and not to free molecules.", "An organic compound can lie far above the hull and still keep, since its bonds change only over high barriers.", "The groups are judged by their atoms' distances, and leave out bonds to metals.", "A label such as C1 counts that element's sites, in the structure's order.", "The formation energy is relative to graphite, H₂ molecules, O₂ molecules and N₂ molecules.", "Our list of phases has no other structure of this formula, so none was compared.", "In a crystal of molecules, the gap in r²SCAN+rVV10 was typically 35 to 45% narrower than by G₀W₀ in our tests."], "structure": {"cell": {"a": 8.392, "b": 8.935, "c": 9.286, "alpha": 67.39, "beta": 78.17, "gamma": 77.56}, "sites": [["C", "2i", 0.0024, 0.179, 0.2967], ["C", "2i", 0.014, 0.9542, 0.7408], ["C", "2i", 0.0362, 0.2272, 0.8132], ["C", "2i", 0.0485, 0.3643, 0.8477], ["C", "2i", 0.1143, 0.9115, 0.2798], ["C", "2i", 0.143, 0.1831, 0.3489], ["C", "2i", 0.1619, 0.9512, 0.8014], ["C", "2i", 0.1643, 0.092, 0.8433], ["C", "2i", 0.181, 0.3636, 0.9147], ["C", "2i", 0.221, 0.6321, 0.2928], ["C", "2i", 0.227, 0.5375, 0.451], ["C", "2i", 0.2596, 0.9184, 0.3289], ["C", "2i", 0.273, 0.0524, 0.3621], ["C", "2i", 0.297, 0.0951, 0.9123], ["C", "2i", 0.3058, 0.2279, 0.9494], ["C", "2i", 0.3335, 0.5925, 0.1759], ["C", "2i", 0.3497, 0.4025, 0.493], ["C", "2i", 0.4536, 0.4555, 0.2189], ["C", "2i", 0.4631, 0.3617, 0.3768], ["H", "2i", 0.047, 0.5301, 0.1771], ["H", "2i", 0.1006, 0.7218, 0.7178], ["H", "2i", 0.138, 0.5714, 0.54], ["H", "2i", 0.155, 0.2859, 0.3784], ["H", "2i", 0.1875, 0.4704, 0.9408], ["H", "2i", 0.3251, 0.6698, 0.0536], ["H", "2i", 0.3612, 0.8189, 0.3387], ["H", "2i", 0.3561, 0.3309, 0.6166], ["H", "2i", 0.3867, 0.0573, 0.3973], ["H", "2i", 0.392, -0.0114, 0.9346], ["H", "2i", 0.4067, 0.2282, 1.0055], ["H", "2i", 0.44, 0.7427, 0.5934], ["H", "2i", 0.4574, 0.5792, 0.8693], ["O", "2i", 0.2778, 0.8358, 0.8176], ["N", "2i", 0.098, 0.7751, 0.2506]], "relaxed_in": "r²SCAN+rVV10", "before_relaxation": {"source": "a measured one from the Crystallography Open Database", "space_group": "P-1", "cell": {"a": 8.689, "b": 9.161, "c": 9.364, "alpha": 68.97, "beta": 79, "gamma": 75.62}, "sites": [["C", "2i", 0.0084, 0.1761, 0.2928], ["C", "2i", 0.0089, 0.9548, 0.7428], ["C", "2i", 0.0334, 0.225, 0.81], ["C", "2i", 0.046, 0.3592, 0.8434], ["C", "2i", 0.1161, 0.9103, 0.279], ["C", "2i", 0.1438, 0.1773, 0.3447], ["C", "2i", 0.1543, 0.9503, 0.8016], ["C", "2i", 0.1595, 0.0909, 0.8384], ["C", "2i", 0.1772, 0.3582, 0.9055], ["C", "2i", 0.2229, 0.6336, 0.2907], ["C", "2i", 0.225, 0.5386, 0.4434], ["C", "2i", 0.2575, 0.9137, 0.329], ["C", "2i", 0.2702, 0.0452, 0.3607], ["C", "2i", 0.292, 0.0943, 0.9017], ["C", "2i", 0.3014, 0.2246, 0.9362], ["C", "2i", 0.3358, 0.5954, 0.1784], ["C", "2i", 0.3453, 0.4033, 0.484], ["C", "2i", 0.4538, 0.4591, 0.2202], ["C", "2i", 0.4586, 0.365, 0.3717], ["H", "2i", 0.0353, 0.5507, 0.1767], ["H", "2i", 0.0749, 0.7357, 0.7194], ["H", "2i", 0.147, 0.5646, 0.5181], ["H", "2i", 0.1525, 0.2645, 0.3692], ["H", "2i", 0.1836, 0.4476, 0.9275], ["H", "2i", 0.3331, 0.6598, 0.0759], ["H", "2i", 0.3424, 0.827, 0.3406], ["H", "2i", 0.3491, 0.3392, 0.5864], ["H", "2i", 0.3642, 0.0466, 0.3934], ["H", "2i", 0.3753, 0.006, 0.9207], ["H", "2i", 0.3894, 0.2243, 0.9795], ["H", "2i", 0.4611, 0.7252, 0.6013], ["H", "2i", 0.47, 0.5685, 0.8549], ["O", "2i", 0.2669, 0.833, 0.8204], ["N", "2i", 0.1005, 0.7764, 0.2498]]}}, "values": {"formation_energy_eV_per_atom": -0.037, "energy_above_hull_meV_per_atom": 178, "cohesive_energy_eV_per_atom": 5.46, "band_gap_eV": 2.44, "gap_is_direct": false, "least_direct_gap_eV": 2.48, "density_g_per_cm3": 1.45, "volume_Å3_per_atom": 9.15, "magnetic_order": "none", "covalent_groups_of_non_metals_per_formula_unit": {"C19H13NO": 1}, "dimensions_of_bonding": 0, "is_polar": false, "nearest_neighbours_Å": {"C–H": 1.08, "C–O": 1.24, "C–C": 1.38, "C–N": 1.38}, "neighbours": {"C1, C4, C6, C9, C11, C12, C13, C14, C15, C16, C17, C18 and C19": "1 H at 1.08 to 1.09 Å and 2 C at 1.38 to 1.41 Å (C–C–C 119 to 121°)", "C2 and C8": "3 C at 1.40 to 1.46 Å", "C3, C5 and C10": "1 N at 1.38 to 1.44 Å and 2 C at 1.39 to 1.41 Å", "C7": "1 O at 1.24 Å and 2 C at 1.46 Å", "H1, H2, H3, H4, H5, H6, H7, H8, H9, H10, H11, H12 and H13": "1 C at 1.08 to 1.09 Å", "O": "1 C at 1.24 Å", "N": "3 C (2 at 1.38 and 1 at 1.44 Å)"}, "lowest_mixture_of_other_formulas": [{"formula": "C", "share_of_atoms": 0.5}, {"formula": "CH4", "space_group": "I-43m", "share_of_atoms": 0.294, "formation_energy_eV_per_atom": -0.258, "structure_is_from": "the Materials Project"}, {"formula": "NH3·H2O", "space_group": "Pbca", "share_of_atoms": 0.206, "formation_energy_eV_per_atom": -0.675}], "energy_above_that_mixture_meV_per_atom": 178}, "measured": ["Measured at an unlisted temperature: a = 8.689 Å, b = 9.161 Å, c = 9.364 Å, α = 68.97°, β = 79.00° and γ = 75.62° (Field and Venkataraman, Chemistry of Materials, 2002; COD 4000133). The relaxed volume is 7.1% smaller. In the measured cell, the relaxed fractional coordinates put every atom but H within 0.16 Å of its measured place, and every H within 0.33 Å. A measured place of H is often rough, above all where it was found with X-rays, which hardly see H and put it too near the atom that it is bonded to."], "notes_on_the_results": {"notes": ["DFT reaches this structure both by itself and after a learned potential has taken the relaxation's first steps. No distortion of lower symmetry was looked for, except any that an order of spins or orbitals brings, so the crystal may be unstable against one.", "Its volume ends 7% smaller than in the measured structure from which it began. The calculation leaves out thermal and zero-point expansion.", "The strongest bonds, judged by their lengths, form separate C₁₉H₁₃ON groups, and the shortest contact between those is H–H at 2.17 Å. Between atoms other than H it is C–O at 3.13 Å.", "No moments survive from a start with parallel spins.", "The band gap is indirect, from the zone-boundary point k = (0.5, 0, 0) to the zone-boundary point k = (0, 0, 0.5). The least direct gap lies at a point near k = (−0.4, 0.2, 0.45). Here k is in the reciprocal axes of the conventional cell."]}, "run_times": {"relaxation_and_ground_state": ["The learned potential PET-MAD, first guess at the structure, which DFT may not use (68 atoms): 24 s on 4 vCPUs (Intel Xeon).", "r²SCAN+rVV10 single point, 2 runs (68 atoms, 18 k-points, spin-polarised): 16 s each on 16 vCPUs (Intel Xeon).", "r²SCAN+rVV10 relaxation, 4 runs (68 atoms): from 15 s (3×3×3 k-mesh, 2 steps) to 42 s (18 k-points, 11 steps) on 16 vCPUs (Intel Xeon), summing to 1.9 min.", "r²SCAN+rVV10 single point with band energies, 2 runs (68 atoms, 3×3×3 k-mesh): 18 s (bands at 44 k-points) and 58 s (bands at 97 k-points) on 16 vCPUs (Intel Xeon).", "Together these used 61 vCPU-minutes."]}}